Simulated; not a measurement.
{"formula": "C16H15ClN2O6", "space_group": "P-1", "property": "relaxed structure and formation energy", "method": {"name": "r²SCAN+rVV10", "program": "dft", "known_error": "On molecular and organic crystals with hydrogen in our tests, none with a Hubbard U, it put 14 formation energies 0.1 eV per atom below their measured enthalpies, and made volumes 5% too small, on average. Its competing phases and elements may have used any of our builds. Put on one zero, their energies agreed within 0.13 meV per atom in nine of ten, but about one magnetic run in fifty ended in another state."}, "notes": ["The hull is built from a list of measured and predicted phases of these elements, in the same method. Most of those were relaxed by a learned potential and then loosely by DFT, which in a few left the potential's cell as it was.", "The formation energy leaves out zero-point energy, which matters with so much hydrogen, and in our tests those of compounds rich in N–H bonds lay 0.06 to 0.19 eV per atom below their measured enthalpies.", "The cohesive energy is relative to free atoms, and not to free molecules.", "An organic compound can lie far above the hull and still keep, since its bonds change only over high barriers.", "The groups are judged by their atoms' distances, and leave out bonds to metals.", "A label such as C1 counts that element's sites, in the structure's order.", "The formation energy is relative to graphite, H₂ molecules, O₂ molecules, N₂ molecules and Cl₂ molecules.", "Our list of phases has no other structure of this formula, so none was compared."], "caution": "Some of these results are doubtful; see the notes after them.", "values": {"formation_energy_eV_per_atom": -0.278, "energy_above_hull_meV_per_atom": 310, "cohesive_energy_eV_per_atom": 4.94, "band_gap_eV": 1.62, "gap_is_direct": false, "least_direct_gap_eV": 1.73, "density_g_per_cm3": 1.6, "volume_Å3_per_atom": 9.5, "magnetic_order": "none", "covalent_groups_of_non_metals_per_formula_unit": {"C7H4ClNO4": 1, "C9H11NO2": 1}, "dimensions_of_bonding": 0, "is_polar": false, "nearest_neighbours_Å": {"H–N": 1.01, "H–O": 1.04, "C–H": 1.08, "C–O": 1.22, "O–N": 1.22, "C–C": 1.38, "C–Cl": 1.73}, "neighbours": {"C1, C5, C9, C10, C11, C14 and C15": "1 H at 1.08 Å and 2 C at 1.38 to 1.40 Å (C–C–C 118 to 122°)", "C2 and C13": "3 C at 1.40 to 1.50 Å", "C3": "2 C at 1.39 and 1.41 Å (120° apart) and 1 Cl at 1.73 Å", "C4": "3 H at 1.09 Å and 1 C at 1.50 Å", "C6": "2 O at 1.22 and 1.31 Å (124° apart) and 1 C at 1.50 Å", "C7": "2 C at 1.38 and 1.39 Å and 1 N at 1.47 Å", "C8": "2 H at 1.09 Å (110° apart), 1 O at 1.44 Å and 1 C at 1.50 Å (O–C–C 106°)", "C12": "1 O at 1.26 Å, 1 N at 1.33 Å and 1 C at 1.48 Å", "C16": "1 O at 1.35 Å and 2 C at 1.40 and 1.41 Å", "H1, H2, H3, H5, H6, H7, H8, H9, H10, H11, H12 and H14": "1 C at 1.08 to 1.09 Å", "H4": "1 O at 1.04 Å, facing 1 O at 1.47 Å (O–H···O 166°)", "H13 and H15": "1 N at 1.01 to 1.02 Å, facing 1 O at 1.88 to 1.92 Å (N–H···O 130 to 170°)", "O1": "1 H at 1.04 Å and 1 C at 1.31 Å", "O2 and O4": "1 C at 1.22 to 1.26 Å", "O3 and O6": "1 N at 1.22 to 1.23 Å", "O5": "2 C at 1.35 and 1.44 Å (119° apart)", "N1": "2 O at 1.22 and 1.23 Å (124° apart) and 1 C at 1.47 Å", "N2": "2 H at 1.01 and 1.02 Å (121° apart) and 1 C at 1.33 Å", "Cl": "1 C at 1.73 Å"}, "lowest_mixture_of_other_formulas": [{"formula": "C", "share_of_atoms": 0.375}, {"formula": "NH4HCO3", "space_group": "Pccn", "share_of_atoms": 0.25, "formation_energy_eV_per_atom": -0.965, "structure_is_from": "the Materials Project"}, {"formula": "H2O", "space_group": "R-3", "share_of_atoms": 0.225, "formation_energy_eV_per_atom": -1.067, "structure_is_from": "the Materials Project"}, {"formula": "NH4Cl", "space_group": "P-43m", "share_of_atoms": 0.15, "formation_energy_eV_per_atom": -0.706, "structure_is_from": "the Materials Project"}], "energy_above_that_mixture_meV_per_atom": 310}, "structure": {"cell": {"a": 7.545, "b": 8.132, "c": 13.084, "alpha": 74.67, "beta": 79.18, "gamma": 85.72}, "sites": [["C", "2i", 0.01, 0.2034, 0.3925], ["C", "2i", 0.0376, 0.7059, 0.4415], ["C", "2i", 0.0979, 0.7174, 0.5348], ["C", "2i", 0.0956, 0.8913, 0.8626], ["C", "2i", 0.1345, 0.2267, 0.5746], ["C", "2i", 0.1442, 0.6237, 0.3583], ["C", "2i", 0.1778, 0.1374, 0.4134], ["C", "2i", 0.1915, 0.8726, 0.9561], ["C", "2i", 0.239, 0.3727, 0.9538], ["C", "2i", 0.2439, 0.1488, 0.5031], ["C", "2i", 0.2757, 0.3257, 0.8577], ["C", "2i", 0.3078, 0.3972, 0.1254], ["C", "2i", 0.3583, 0.3333, 0.0274], ["C", "2i", 0.4349, 0.2347, 0.8336], ["C", "2i", 0.4439, 0.8072, 0.0953], ["C", "2i", 0.4798, 0.7575, 0.999], ["H", "2i", 0.0327, 0.0398, 0.1251], ["H", "2i", 0.0364, 0.8071, 0.6787], ["H", "2i", 0.0675, 0.7664, 0.8536], ["H", "2i", 0.1214, 0.5721, 0.2221], ["H", "2i", 0.1182, 0.7922, 0.0306], ["H", "2i", 0.1163, 0.444, 0.9734], ["H", "2i", 0.1774, 0.9631, 0.7883], ["H", "2i", 0.1817, 0.2373, 0.6455], ["H", "2i", 0.1815, 0.3599, 0.802], ["H", "2i", 0.2141, 0.9968, 0.9683], ["H", "2i", 0.3213, 0.8779, 0.1159], ["H", "2i", 0.3759, 0.0971, 0.5169], ["H", "2i", 0.3882, 0.4329, 0.2572], ["H", "2i", 0.4666, 0.195, 0.7593], ["H", "2i", 0.4571, 0.6793, 0.8208], ["O", "2i", 0.0652, 0.647, 0.2741], ["O", "2i", 0.1581, 0.4743, 0.1406], ["O", "2i", 0.2215, 0.0227, 0.2665], ["O", "2i", 0.2856, 0.5426, 0.3688], ["O", "2i", 0.3636, 0.7917, 0.9287], ["O", "2i", 0.442, 0.0025, 0.3542], ["N", "2i", 0.2885, 0.0482, 0.339], ["N", "2i", 0.4195, 0.3743, 0.1958], ["Cl", "2i", 0.3063, 0.6394, 0.5652]], "relaxed_in": "r²SCAN+rVV10", "before_relaxation": {"source": "a measured one from the Crystallography Open Database", "space_group": "P-1", "cell": {"a": 7.74, "b": 8.318, "c": 13.216, "alpha": 76.02, "beta": 79.85, "gamma": 84.69}, "sites": [["C", "2i", 0.0123, 0.199, 0.396], ["C", "2i", 0.0323, 0.707, 0.4403], ["C", "2i", 0.0938, 0.7215, 0.5317], ["C", "2i", 0.105, 0.8862, 0.8618], ["C", "2i", 0.1364, 0.2281, 0.5753], ["C", "2i", 0.1379, 0.6226, 0.3582], ["C", "2i", 0.1769, 0.1367, 0.4161], ["C", "2i", 0.1985, 0.8705, 0.9542], ["C", "2i", 0.2422, 0.3726, 0.9543], ["C", "2i", 0.2436, 0.1505, 0.5041], ["C", "2i", 0.2774, 0.3244, 0.8598], ["C", "2i", 0.3098, 0.3986, 0.1251], ["C", "2i", 0.3599, 0.3344, 0.0268], ["C", "2i", 0.4331, 0.2347, 0.8357], ["C", "2i", 0.4473, 0.806, 0.0947], ["C", "2i", 0.4821, 0.7559, 0.9989], ["H", "2i", 0.0079, 0.0574, 0.1254], ["H", "2i", 0.0275, 0.8116, 0.6644], ["H", "2i", 0.0896, 0.7777, 0.8526], ["H", "2i", 0.109, 0.581, 0.225], ["H", "2i", 0.133, 0.8049, 0.0178], ["H", "2i", 0.1374, 0.4321, 0.9704], ["H", "2i", 0.1733, 0.9484, 0.7992], ["H", "2i", 0.178, 0.2375, 0.6354], ["H", "2i", 0.1975, 0.3518, 0.8125], ["H", "2i", 0.2122, 0.9791, 0.9658], ["H", "2i", 0.3437, 0.8667, 0.1114], ["H", "2i", 0.3563, 0.109, 0.5148], ["H", "2i", 0.397, 0.425, 0.248], ["H", "2i", 0.4573, 0.2016, 0.772], ["H", "2i", 0.488, 0.667, 0.817], ["O", "2i", 0.0587, 0.6409, 0.2761], ["O", "2i", 0.1634, 0.4762, 0.1389], ["O", "2i", 0.2213, 0.0234, 0.2691], ["O", "2i", 0.2764, 0.5453, 0.3679], ["O", "2i", 0.3676, 0.7899, 0.9281], ["O", "2i", 0.4393, 0.0077, 0.3542], ["N", "2i", 0.2872, 0.0495, 0.3404], ["N", "2i", 0.418, 0.3753, 0.1944], ["Cl", "2i", 0.2998, 0.6474, 0.5606]]}}, "measured": ["Measured at 100 K: a = 7.740 Å, b = 8.318 Å, c = 13.216 Å, α = 76.02°, β = 79.85° and γ = 84.69° (Aitipamula et al., CrystEngComm, 2012; COD 7214701). The relaxed volume is 6.3% smaller. In the measured cell, the relaxed fractional coordinates put every atom but H within 0.10 Å of its measured place, and every H within 0.26 Å. A measured place of H is often rough, above all where it was found with X-rays, which hardly see H and put it too near the atom that it is bonded to."], "notes_on_the_results": {"notes": ["DFT reaches this structure both by itself and after a learned potential has taken the relaxation's first steps. No distortion of lower symmetry was looked for, except any that an order of spins or orbitals brings, so the crystal may be unstable against one.", "Its volume ends 6% smaller than in the measured structure from which it began. The calculation leaves out thermal and zero-point expansion.", "The strongest bonds, judged by their lengths, form separate C₉H₁₁O₂N and C₇H₄O₄NCl groups, and the shortest contact between those is H–O at 1.47 Å. Between atoms other than H it is O–O at 2.49 Å.", "No moments survive from a start with parallel spins.", "The band gap is indirect, from the zone-boundary point k = (0.5, 0, 0) to the zone-boundary point k = (0, 0.5, 0). The least direct gap lies at a point near k = (0.35, −0.25, 0.44). Here k is in the reciprocal axes of the conventional cell.", "In our tests on crystals of molecules, so narrow a gap in r²SCAN+rVV10 was typically 25 to 40% narrower than HSE06's, which may itself be too narrow."]}, "run_times": {"relaxation_and_ground_state": ["The learned potential PET-MAD, first guess at the structure, which DFT may not use (80 atoms): 85 s on 4 vCPUs (AMD EPYC).", "r²SCAN+rVV10 single point, 2 runs (80 atoms, 18 k-points, spin-polarised): 22 to 47 s each on 16 vCPUs (Intel Xeon).", "r²SCAN+rVV10 relaxation, 4 runs (80 atoms): from 18 s (18 k-points, 2 steps) to 76 s (18 k-points, 15 steps) on 16 vCPUs (Intel Xeon), summing to 3.2 min.", "r²SCAN+rVV10 single point with band energies, 3 runs (80 atoms, 18 k-points): from 20 s (bands at 15 k-points) to 80 s (bands at 73 k-points) on 16 vCPUs (Intel Xeon), summing to 2.5 min.", "Together these used 1.9 vCPU-hours."]}}